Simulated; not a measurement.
{"formula": "Na3Fe(SO4)3", "space_group": "R-3", "property": "band gap", "method": {"name": "HSE06, without phonons or spin–orbit coupling", "program": "dft", "known_error": "In our tests on 44 magnetic insulators of 3d metals, HSE06 missed the measured gap, mostly an edge of absorption, by 0.7 eV on average, and was usually too wide."}, "notes": ["Excitations within a partly filled d shell can absorb light far below this gap.", "Coordinates of k are in the reciprocal axes of the conventional cell.", "The remaining notes are on the crystal's structure and ground state.", "r²SCAN+U can choose the wrong magnetic order, or give one to a crystal that really has none."], "values": {"band_gap_eV": 3.52, "gap_type": "direct", "valence_top_at": "zone-boundary point k = (0.5, 0, 0.5)", "conduction_bottom_at": "zone-boundary point k = (0.5, 0, 0.5)", "least_direct_gap_eV": 3.52, "sizes_of_the_largest_moments_within_atomic_spheres_μB": {"Fe": 4.12}}, "structure": {"cell": {"a": 13.364, "c": 9.15}, "sites": [["Na", "18f", 0.0274, 0.4423, 0.3268], ["Fe", "3a", 0, 0, 0], ["Fe", "3b", 0, 0, 0.5], ["S", "18f", 0.0227, 0.187, 0.2403], ["O", "18f", -0.0149, 0.1185, 0.3805], ["O", "18f", 0.0293, 0.7389, 0.7588], ["O", "18f", 0.0359, 0.8966, 0.8823], ["O", "18f", 0.0855, 0.5661, 0.8902]], "relaxed_in": "r²SCAN+U (U = 2.5 eV on Fe)", "starting_structure": "a calculated one from the Materials Project"}, "ground_state": {"method": "r²SCAN+U", "program": "dft", "energy_above_hull_meV_per_atom": 0, "band_gap_eV": 2.4, "magnetic_order": "ferrimagnetic"}, "notes_on_the_results": {"notes": ["Both edges belong to the spin of the positive moments.", "The remaining notes are on the crystal's structure and ground state.", "Its opposed Fe moments are equal, as in an antiferromagnet, and it counts as ferrimagnetic only because no symmetry relates their sites."]}, "run_times": {"this_property": ["HSE06 single point with band energies (38 atoms, 3×3×3 k-mesh, bands at 3 k-points, spin-polarised): 63 s on 32 vCPUs (AMD EPYC)."]}}